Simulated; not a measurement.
{"formula": "TiFeSi2", "space_group": "Immm", "property": "altermagnetism and spin splitting", "method": {"name": "r²SCAN", "program": "dft", "known_error": "Its classing of a given order agreed with a second analysis for all 137 antiferromagnets in our tests, so it is as sure as the calculated order and structure."}, "notes": ["The remaining notes are on the crystal's structure and ground state.", "r²SCAN can give a metal moments that are too large, or that the real one lacks, and can choose the wrong order."], "structure": {"cell": {"a": 4.899, "b": 7.632, "c": 16.369}, "sites": [["Ti", "4i", 0, 0, 0.1418], ["Ti", "8l", 0, 0.2658, 0.4067], ["Fe", "4g", 0, 0.2517, 0], ["Fe", "8k", 0.25, 0.25, 0.25], ["Si", "4e", 0.2579, 0, 0], ["Si", "4f", 0.2601, 0.5, 0], ["Si", "4i", 0, 0, 0.3034], ["Si", "4j", 0.5, 0, 0.2071], ["Si", "8l", 0, 0.3467, 0.1342]], "relaxed_in": "r²SCAN", "starting_structure": "a calculated one from the Alexandria database"}, "values": {"is_altermagnet": false, "largest_spin_moment_within_a_sphere_μB": 1.63, "best_other_order_less_best_altermagnet_meV_per_magnetic_atom": -13}, "ground_state": {"method": "r²SCAN", "program": "dft", "energy_above_hull_meV_per_atom": 0, "magnetic_order": "antiferromagnetic"}, "notes_on_the_results": {"notes": ["In the calculated order, spins are parallel out to 2.45 Å, and opposed in all of the Fe1–Fe1 pairs at 3.79 Å and in all of the Fe2–Fe2 pairs at 3.82 Å. An element's sites are numbered as they come in the structure. The real crystal's pattern can be another.", "It isn't an altermagnet, since a translation takes one spin's atoms to the other's, which makes the two spins' bands the same at every k-point. Of the orders that were searched, the best altermagnet lies 13 meV per Fe higher. That compares the best order of each sort on the structure and k-points of the search's rougher runs, and so leaves out what each gains by relaxing."]}}